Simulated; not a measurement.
{"formula": "Co9FeO20", "space_group": "P-1", "property": "effective masses", "method": {"name": "r²SCAN+U+rVV10 without spin–orbit coupling or phonons, as the bare bands' conductivity masses, averaged over each edge's carriers at 300 K", "program": "The DFT code and BoltzTraP2 26.3.1"}, "notes": ["A carrier's mass is the harmonic mean over directions.", "The distance to the next band is the least at one k-point, among the states within 0.1 eV of the edge.", "The moments are held in their order, which a real crystal may have lost at 300 K. Another order, even of nearly the same energy, can halve or double a heavy mass.", "Values are capped at 50 mₑ. A heavier mass is only rough, and the interpolation's noise can make it far too light.", "The calculated cell is nearly 20 copies of a smaller one. That folds the bands, so the next band can be the same one, brought from another wavevector.", "These masses can depend strongly on the U, and with the same U two codes differed by a quarter in one of our tests. Real carriers in such a crystal may hop as small polarons, which are left out.", "The remaining notes are on the crystal's structure and ground state.", "In our tests on oxides, the gap in r²SCAN with a U missed measured ones by 0.5 eV on average, and was about as often too wide as too narrow.", "r²SCAN+U+rVV10 can choose the wrong magnetic order, or give one to a crystal that really has none."], "caution": "Some of these results are doubtful; see the notes after them.", "structure": {"cell": {"a": 4.893, "b": 7.398, "c": 8.904, "alpha": 78.99, "beta": 84.6, "gamma": 71.42}, "sites": [["Co", "1a", 0, 0, 0], ["Co", "2i", 0.1018, 0.299, 0.4977], ["Co", "2i", 0.2, 0.6, 1], ["Co", "2i", 0.2972, 0.9016, 0.5013], ["Co", "2i", 0.4, 0.2, 0], ["Fe", "1h", 0.5, 0.5, 0.5], ["O", "2i", 0.0307, 0.0773, 0.6057], ["O", "2i", 0.0739, 0.2234, 0.894], ["O", "2i", 0.1264, 0.3767, 0.1058], ["O", "2i", 0.1662, 0.5222, 0.392], ["O", "2i", 0.2117, 0.6857, 0.6103], ["O", "2i", 0.2739, 0.8233, 0.8942], ["O", "2i", 0.3262, 0.9766, 0.106], ["O", "2i", 0.3777, 0.1198, 0.3931], ["O", "2i", 0.4266, 0.2764, 0.6059], ["O", "2i", 0.4738, 0.4234, 0.8939]], "relaxed_in": "r²SCAN+U+rVV10 (U = 2.3 eV on Co and 2.5 eV on Fe)", "starting_structure": "a calculated one from the Materials Project"}, "values": {"electron_mass_mₑ": 29, "electron_masses_by_direction_mₑ": {"at 3° from a": 12, "at 11° from [01−1]": "over 50", "at 15° from [1−1−1]": "over 50"}, "electron_mass_within_layers_mₑ": 23, "electron_density_of_states_mass_mₑ": 11, "effective_density_of_conduction_states_at_300_K_per_cm3": 9.5e+20, "distance_to_the_next_conduction_band_of_its_spin_eV": 0.15, "hole_mass_mₑ": 21, "hole_masses_by_direction_mₑ": {"along a": 7.5, "at 4° from the normal to the ac plane": "over 50", "at 6° from the normal to the ab plane": "over 50"}, "hole_mass_within_layers_mₑ": 14, "hole_density_of_states_mass_mₑ": 9.3, "effective_density_of_valence_states_at_300_K_per_cm3": 7.1e+20, "distance_to_the_next_valence_band_of_its_spin_eV": 0.4}, "ground_state": {"method": "r²SCAN+U+rVV10", "program": "dft", "energy_above_hull_meV_per_atom": 220, "magnetic_order": "antiferromagnetic"}, "notes_on_the_results": {"notes": ["Electrons: 12.2 mₑ at 3° from a, 52 at 11° from [01−1] and 1200 at 15° from [1−1−1], with a harmonic mean of 29.5. Within the layers the mass runs from 12.2 mₑ along a to 160 at 10° from the normal to the ac plane, with a harmonic mean of 22.7, or 19.6 with the heavier counted as 50. Their density-of-states mass, with all bands and valleys, is 11.3 mₑ. At the edge's own wavevector, the next band of its spin lies 0.23 eV higher. Among the states within 0.1 eV of the edge, that vertical distance falls to about 0.15 eV.", "Holes: 7.53 mₑ along a, 160 at 4° from the normal to the ac plane and 510 at 6° from the normal to the ab plane, with a harmonic mean of 21.3. Within the layers the mass runs from 7.53 mₑ along a to 170 at 10° from the normal to the ac plane, with a harmonic mean of 14.4, or 13.1 with the heavier counted as 50. Their density-of-states mass, with all bands and valleys, is 9.27 mₑ. At the edge's own wavevector, the next band of its spin lies 0.52 eV lower. Among the states within 0.1 eV of the edge, that vertical distance falls to about 0.40 eV.", "The gap of these bands, 0.65 eV, is well under HSE06's, 1.65, but HSE06 can overstate the gaps of such compounds, so either may be the nearer."], "on_the_method": {"known_error": "We have no test on magnets or on bands as narrow as its electrons' and holes', whose masses depend strongly on the functional and the U, and whose real carriers often hop as small polarons."}}, "run_times": {"this_property": ["r²SCAN+U+rVV10 single point with band energies, 7 runs (60 atoms, 96 k-points, spin-polarised): from 82 s (bands at 1 k-point) to 5.9 min (bands at 160 k-points) on 16 vCPUs, summing to 29 min.", "BoltzTraP2, band interpolation and Boltzmann transport (60 atoms, 16 bands, 172 irreducible k-points): 4 s on 4 vCPUs (AMD EPYC).", "Together these used 7.7 vCPU-hours."]}}